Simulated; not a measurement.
{"formula": "AgHfVO5", "space_group": "C2/c", "property": "effective masses", "method": {"name": "r²SCAN without spin–orbit coupling or phonons, as the bare bands' conductivity masses, averaged over each edge's carriers at 300 K", "program": "The DFT code and BoltzTraP2 26.3.1", "known_error": "We have no test on bands as narrow as its holes', whose masses depend strongly on the functional, and whose real carriers often hop as small polarons, while in our tests the electrons' masses of 12 semiconductors were 8% off HSE06's."}, "notes": ["A carrier's mass is the harmonic mean over directions.", "The distance to the next band is the least at one k-point, among the states within 0.1 eV of the edge.", "Coordinates of k are in the reciprocal axes of the conventional cell.", "The remaining notes are on the crystal's structure and ground state.", "r²SCAN puts Cu's and Ag's filled d levels too high, so such a compound's gap is typically 0.8 to 1.5 eV too narrow, and can close."], "structure": {"cell": {"a": 7.378, "b": 8.883, "c": 7.685, "beta": 115.1}, "sites": [["Ag", "4e", 0, 0.3214, 0.25], ["Hf", "4a", 0, 0, 0], ["V", "4e", 0, 0.6659, 0.25], ["O", "4e", 0, 0.0713, 0.25], ["O", "8f", 0.0748, 0.2202, 0.6141], ["O", "8f", 0.1947, 0.4461, 0.8965]], "relaxed_in": "r²SCAN", "starting_structure": "a calculated one from the Alexandria database"}, "values": {"electron_mass_mₑ": 1.6, "electron_masses_by_direction_mₑ": {"at 19° from the normal to the bc plane": 1.1, "along b": 1.4, "at 19° from c": 4.1}, "electron_density_of_states_mass_mₑ": 1.7, "effective_density_of_conduction_states_at_300_K_per_cm3": 5.6e+19, "conduction_bottom_at": "zone-boundary point k = (0, 1, 0)", "distance_to_the_next_conduction_band_eV": 0.16, "hole_mass_mₑ": 6.3, "hole_masses_by_direction_mₑ": {"at 10° from [101]": 4.8, "along b": 6.9, "at 13° from [10−1]": 7.8}, "hole_density_of_states_mass_mₑ": 9.8, "effective_density_of_valence_states_at_300_K_per_cm3": 7.7e+20, "valence_top_at": "zone-boundary point k = (0.5, 0.5, −0.5)", "distance_to_the_next_valence_band_eV": 0.0}, "ground_state": {"method": "r²SCAN", "program": "dft", "energy_above_hull_meV_per_atom": 33, "magnetic_order": "none"}, "run_times": {"this_property": ["r²SCAN single point with band energies, 5 runs (16 atoms, 45 k-points): from 9 s (bands at 72 k-points) to 32 s (bands at 320 k-points) on 16 vCPUs (AMD EPYC), summing to 90 s.", "BoltzTraP2, band interpolation and Boltzmann transport (16 atoms, 8 bands, 458 irreducible k-points): 7 s on 4 vCPUs (AMD EPYC).", "Together these used 24 vCPU-minutes."]}}